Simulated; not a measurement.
{"formula": "C8H12CoN2O4S", "space_group": "Pmc2_1", "property": "band gap and magnetic moments under pressure", "method": {"name": "r²SCAN+rVV10, from cells of slightly less and more volume with the shape and atoms relaxed, at 0 K", "program": "dft", "known_error": "In our tests of r²SCAN on nine mostly stiff crystals without moments, the gap's dE/d ln V was on average 1.0 eV from the measured one and its dE/dP 7 meV per GPa, though a soft crystal's error per GPa can be many times that, and those tests say nothing of a magnet's slopes."}, "notes": ["The remaining notes are on the crystal's structure and ground state.", "Without a U, the gap in r²SCAN+rVV10 of a compound with moments on an open d shell can be several times too narrow.", "r²SCAN+rVV10 can choose the wrong magnetic order, or give one to a crystal that really has none."], "caution": "Some of these results are doubtful; see the notes after them.", "structure": {"cell": {"a": 10.743, "b": 4.759, "c": 9.691}, "sites": [["N", "4c", 0.3452, 0.045, 0], ["H", "2a", 0, 0.1376, 0.359], ["H", "2a", 0, 0.3933, 0.7125], ["H", "4c", 0.1997, 0.4199, 0.127], ["H", "4c", 0.215, 0.219, 0.4065], ["H", "4c", 0.2448, 0.0963, 0.8196], ["H", "4c", 0.335, 0.0146, 0.6002], ["H", "4c", 0.3685, 0.2528, 0.0042], ["Co", "2b", 0.5, 0.151, 0.4141], ["C", "2a", 0, -0.0292, 0.4356], ["C", "2a", 0, 0.4443, 0.1338], ["C", "4c", 0.1133, 0.131, 0.9839], ["C", "4c", 0.1129, 0.3405, 0.0846], ["C", "4c", 0.2295, 0.0059, 0.9221], ["O", "2b", 0.5, 0.106, 0.7448], ["O", "2b", 0.5, 0.4644, 0.5735], ["O", "4c", 0.3892, 0.4549, 0.2903], ["S", "2b", 0.5, 0.4148, 0.7249]], "relaxed_in": "r²SCAN+rVV10", "starting_structure": "a measured one from the Crystallography Open Database"}, "values": {"gap_slope_with_pressure_meV_per_GPa": -26.9, "gap_slope_with_log_volume_eV": 0.91, "least_direct_gap_slope_with_log_volume_eV": 0.91, "log_moment_slope_with_log_volume": 0.01, "hydrostatic_bulk_modulus_GPa": 33.9}, "ground_state": {"method": "r²SCAN+rVV10", "program": "dft", "energy_above_hull_meV_per_atom": 163, "band_gap_eV": 1.67, "magnetic_order": "ferromagnetic", "kind_of_order_is_decided_in_this_method": false}, "notes_on_the_results": {"notes": ["With 2% less and more volume (steps of 0.02 in ln V), and the shape and atoms relaxed, in the same magnetic order, the pressure changes by +0.72 and −0.64 GPa, which is a bulk modulus of 33.9 GPa. Each 1% of volume changes a by 0.08%, b by 0.49% and c by 0.43%.", "The r²SCAN+rVV10 gap changes by −17 meV when squeezed and by +19 meV when stretched, so dE/d ln V is 0.91 eV and dE/dP is −26.9 meV per GPa.", "The gap stays direct, so the least direct gap has nearly the same slope.", "The integral of the spin density's size, which is 0.11 μB per atom, changes by −0.03% when squeezed and by +0.03% when stretched, so d ln m/d ln V is 0.01. The net moment doesn't change.", "Its elastic constants didn't settle whether the structure is mechanically stable, and these results are for it with its symmetry kept.", "A slope of under 1 eV in the volume is within the method's error, so even its sign is unsure.", "The remaining notes are on the crystal's structure and ground state.", "The magnetic order is undecided, since the lowest states are too close to rank with confidence."]}, "run_times": {"this_property": ["r²SCAN+rVV10 relaxation in a fixed cell, 8 runs (56 atoms, 84 k-points, spin-polarised): from 69 s (2 steps) to 3.5 min (8 steps) on 16 vCPUs (AMD EPYC), summing to 19 min.", "r²SCAN+rVV10 single point with band energies, 3 runs (56 atoms, 84 k-points, bands at 25 k-points, spin-polarised): 63 to 69 s each on 16 vCPUs (AMD EPYC), summing to 3.3 min.", "Together these used 5.9 vCPU-hours."]}}